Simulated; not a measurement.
{"formula": "TiCu4ZnIn2", "space_group": "P4/mmm", "property": "Bader charges", "method": {"name": "r²SCAN, with Bader's analysis of the density", "program": "our DFT code", "known_error": "In our tests on over 100 crystals, our DFT code's and VASP's mean charges of an element differed by 0.01 e in the median, and by about 0.3 e at most, in perchlorates, where our DFT code's match a calculation with all the electrons."}, "notes": ["Sites are numbered by element in the order of the structure's list, and are given only where an element's atoms differ by 0.05 e or more.", "A Bader charge is not an oxidation state: in a salt it's usually smaller, and in an alloy it also counts how the atoms share the space.", "Our own script averages the atoms' charges, and gives any maximum of the density on a bond between two like atoms of a non-metal or metalloid to those atoms.", "Electrons between the atoms, as in an electride, count as an atom's unless the density has a maximum there."], "caution": "The crystal's structure or ground state is in some doubt; see the notes after the results.", "values": {"mean_charges_e": {"Ti": 1.28, "Cu": -0.41, "Zn": 0.19, "In": 0.08}, "charges_of_unlike_sites_e": {"In1": 0.16, "In2": -0.01}, "mean_basin_volumes_Å3": {"Ti": 11.2, "Cu": 14.6, "Zn": 13.4, "In": 17.9}}, "structure": {"cell": {"a": 4.2, "c": 6.729}, "sites": [["Ti", "1a", 0, 0, 0], ["Cu", "4i", 0, 0.5, 0.2571], ["Zn", "1d", 0.5, 0.5, 0.5], ["In", "1b", 0, 0, 0.5], ["In", "1c", 0.5, 0.5, 0]], "relaxed_in": "r²SCAN", "starting_structure": "a calculated one from the Open Quantum Materials Database"}, "ground_state": {"method": "r²SCAN", "program": "our DFT code", "energy_above_hull_meV_per_atom": 72, "magnetic_order": "antiferromagnetic"}, "notes_on_the_results": {"notes": ["The remaining notes are on the crystal's structure and ground state.", "Only some starts reach its moments, and DFT often gives such a metal moments that the real one lacks, so this one's may not be real."]}, "run_times": {"this_property": ["Our DFT code, r²SCAN single point with Bader charges (16 atoms, 400 k-points, spin-polarised): 68 s on 16 vCPUs (Intel Xeon)."]}}